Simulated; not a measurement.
{"series": "Wurtzites with 1 In on cation sites, in a cell of 48 formula units, stress-free", "what_changes": "the host", "about": "These values are gathered from the members' own records, and the series may have further members that aren't given here. A pair of members is compared in the methods that have both. The methods disagree on it if two put it in opposite orders, each by more than any stated margin, and it's otherwise too close to tell if one is within that margin. Signs are counted likewise. A percentage is null where the mean size is within the margin. Agreement between methods doesn't show that they're right.", "quantities": [{"quantity": "the rock salt phase's energy over the wurtzite phase's, in meV per formula unit", "methods_and_checks": ["DFT, from structures that the learned potential PET-MAD proposed. Each semilocal functional has its own relaxations, and any other method is a single point on those of r²SCAN+rVV10. Rock salt's cations are always quasi-random. The nearest checks against measurements follow, for r²SCAN+rVV10. The dopant's share past which rock salt is lower than wurtzite, against where it first appears in films: 33% off on 4 values (mark 25%). This missed our marks. It's 49% against 35 to 40% in AlScN, 37% against 58% in ZnMgO, and 19% against 30% in AlCrN."], "members": [{"member": "Al0.75Sc0.25N", "r²SCAN+rVV10": 174.8, "r²SCAN": 219.8, "PBEsol": 93.9, "LDA": 73.7, "HSE06": 179.9}, {"member": "Al0.67Sc0.33N", "r²SCAN+rVV10": 114.5, "r²SCAN": 160.2, "PBEsol": 42.3, "LDA": 19.9, "HSE06": 124.4}, {"member": "Al0.83Sc0.17N", "r²SCAN+rVV10": 228.1, "r²SCAN": 272.1, "PBEsol": 142.0, "LDA": 124.5, "HSE06": 228.3}, {"member": "Ga0.75Sc0.25N", "r²SCAN+rVV10": 468.5, "r²SCAN": 524.9, "PBEsol": 444.5, "LDA": 441.4, "HSE06": 534.1}], "agreement": {"margin": 2.0, "all methods": {"on_each_member's_sign": {"agree": 4, "disagree": 0}, "on_each_pair's_order": {"agree": 6, "disagree": 0}}, "r²SCAN against r²SCAN+rVV10": {"on_each_member's_sign": {"agree": 4, "disagree": 0}, "on_each_pair's_order": {"agree": 6, "disagree": 0}, "mean_difference": 47.8, "mean_absolute_difference_as_percent_of_the_mean_size": 19.4, "mean_absolute_difference_in_changes_between_members_as_percent_of_their_mean_size": 3.4}, "PBEsol against r²SCAN+rVV10": {"on_each_member's_sign": {"agree": 4, "disagree": 0}, "on_each_pair's_order": {"agree": 6, "disagree": 0}, "mean_difference": -65.8, "mean_absolute_difference_as_percent_of_the_mean_size": 26.7, "mean_absolute_difference_in_changes_between_members_as_percent_of_their_mean_size": 17.5}, "LDA against r²SCAN+rVV10": {"on_each_member's_sign": {"agree": 4, "disagree": 0}, "on_each_pair's_order": {"agree": 6, "disagree": 0}, "mean_difference": -81.6, "mean_absolute_difference_as_percent_of_the_mean_size": 33.1, "mean_absolute_difference_in_changes_between_members_as_percent_of_their_mean_size": 21.2}, "HSE06 against r²SCAN+rVV10": {"on_each_member's_sign": {"agree": 4, "disagree": 0}, "on_each_pair's_order": {"agree": 6, "disagree": 0}, "mean_difference": 20.2, "mean_absolute_difference_as_percent_of_the_mean_size": 8.2, "mean_absolute_difference_in_changes_between_members_as_percent_of_their_mean_size": 18.0}}}, {"quantity": "the wurtzite phase's gap, in eV", "methods_and_checks": ["DFT, from structures that the learned potential PET-MAD proposed. Each semilocal functional has its own relaxations, and any other method is a single point on those of r²SCAN+rVV10. The gap counts a defect's level. The nearest checks against measurements follow. The HSE06 gap, against AlScN, AlBN, AlYN and ZnMgO films: 12% off on 13 values (mark 10%); the changes are 39% off; 7 of 8 go the right way. This missed our marks."], "members": [{"member": "Al0.75Sc0.25N", "r²SCAN+rVV10": 3.97, "r²SCAN": 4.0, "PBEsol": 3.48, "LDA": 3.46, "HSE06": 4.84}, {"member": "Al0.67Sc0.33N", "r²SCAN+rVV10": 3.78, "r²SCAN": 3.82, "PBEsol": 3.28, "LDA": 3.23, "HSE06": 4.65}, {"member": "Al0.83Sc0.17N", "r²SCAN+rVV10": 4.24, "r²SCAN": 4.26, "PBEsol": 3.69, "LDA": 3.74, "HSE06": 5.07}, {"member": "Ga0.75Sc0.25N", "r²SCAN+rVV10": 2.75, "r²SCAN": 2.75, "PBEsol": 2.31, "LDA": 2.51, "HSE06": 3.57}], "agreement": {"margin": 0.03, "all methods": {"on_each_member's_sign": {"agree": 4, "disagree": 0}, "on_each_pair's_order": {"agree": 6, "disagree": 0}}, "r²SCAN against r²SCAN+rVV10": {"on_each_member's_sign": {"agree": 4, "disagree": 0}, "on_each_pair's_order": {"agree": 6, "disagree": 0}, "mean_difference": 0.0225, "mean_absolute_difference_as_percent_of_the_mean_size": 0.6, "mean_absolute_difference_in_changes_between_members_as_percent_of_their_mean_size": 2.8}, "PBEsol against r²SCAN+rVV10": {"on_each_member's_sign": {"agree": 4, "disagree": 0}, "on_each_pair's_order": {"agree": 6, "disagree": 0}, "mean_difference": -0.495, "mean_absolute_difference_as_percent_of_the_mean_size": 13.4, "mean_absolute_difference_in_changes_between_members_as_percent_of_their_mean_size": 7.3}, "LDA against r²SCAN+rVV10": {"on_each_member's_sign": {"agree": 4, "disagree": 0}, "on_each_pair's_order": {"agree": 6, "disagree": 0}, "mean_difference": -0.45, "mean_absolute_difference_as_percent_of_the_mean_size": 12.2, "mean_absolute_difference_in_changes_between_members_as_percent_of_their_mean_size": 20.2}, "HSE06 against r²SCAN+rVV10": {"on_each_member's_sign": {"agree": 4, "disagree": 0}, "on_each_pair's_order": {"agree": 6, "disagree": 0}, "mean_difference": 0.848, "mean_absolute_difference_as_percent_of_the_mean_size": 23.0, "mean_absolute_difference_in_changes_between_members_as_percent_of_their_mean_size": 4.1}}}, {"quantity": "the barrier to uniform reversal by the layered hexagonal structure, in meV per formula unit", "methods_and_checks": ["DFT, from structures that the learned potential PET-MAD proposed. Each semilocal functional has its own relaxations, and any other method is a single point on those of r²SCAN+rVV10. A barrier is its top over the starting state, so it leaves out the larger climb from any lower structure on the way. Barriers have no measured values. The nearest checks against measurements follow, for r²SCAN+rVV10. The steepest slope of a uniform reversal's energy against its polarisation, in stress-free cells, against alloy films' coercive fields: 4.0 times as large on 9 values (mark 50%). This missed our marks. In clamped AlScN it's 6 times. Films switch by nuclei and moving walls. That slope's relative changes, against those of coercive fields: the changes are 39% off; 12 of 14 go the right way. This met our marks."], "members": [{"member": "Al0.75Sc0.25N", "r²SCAN+rVV10": 128.6, "r²SCAN": 138.1, "PBEsol": 96.0, "LDA": 90.6, "HSE06": 127.0}, {"member": "Al0.67Sc0.33N", "r²SCAN+rVV10": 85.8, "r²SCAN": 95.1, "PBEsol": 58.2, "LDA": 51.9, "HSE06": 85.3}, {"member": "Al0.83Sc0.17N", "r²SCAN+rVV10": 162.3, "r²SCAN": 171.8, "PBEsol": 128.2, "LDA": 124.2, "HSE06": 160.0}, {"member": "Ga0.75Sc0.25N", "r²SCAN+rVV10": 268.0, "r²SCAN": 278.6, "PBEsol": 248.3, "LDA": 252.2, "HSE06": 276.5}], "agreement": {"margin": 2.0, "all methods": {"on_each_member's_sign": {"agree": 4, "disagree": 0}, "on_each_pair's_order": {"agree": 6, "disagree": 0}}, "r²SCAN against r²SCAN+rVV10": {"on_each_member's_sign": {"agree": 4, "disagree": 0}, "on_each_pair's_order": {"agree": 6, "disagree": 0}, "mean_difference": 9.73, "mean_absolute_difference_as_percent_of_the_mean_size": 6.0, "mean_absolute_difference_in_changes_between_members_as_percent_of_their_mean_size": 0.7}, "PBEsol against r²SCAN+rVV10": {"on_each_member's_sign": {"agree": 4, "disagree": 0}, "on_each_pair's_order": {"agree": 6, "disagree": 0}, "mean_difference": -28.5, "mean_absolute_difference_as_percent_of_the_mean_size": 17.7, "mean_absolute_difference_in_changes_between_members_as_percent_of_their_mean_size": 8.3}, "LDA against r²SCAN+rVV10": {"on_each_member's_sign": {"agree": 4, "disagree": 0}, "on_each_pair's_order": {"agree": 6, "disagree": 0}, "mean_difference": -31.5, "mean_absolute_difference_as_percent_of_the_mean_size": 19.5, "mean_absolute_difference_in_changes_between_members_as_percent_of_their_mean_size": 12.2}, "HSE06 against r²SCAN+rVV10": {"on_each_member's_sign": {"agree": 4, "disagree": 0}, "on_each_pair's_order": {"agree": 6, "disagree": 0}, "mean_difference": 1.02, "mean_absolute_difference_as_percent_of_the_mean_size": 2.0, "mean_absolute_difference_in_changes_between_members_as_percent_of_their_mean_size": 5.8}}}, {"quantity": "the barrier on the lowest free path found, in meV per formula unit", "methods_and_checks": ["DFT, from structures that the learned potential PET-MAD proposed. Each semilocal functional has its own relaxations, and any other method is a single point on those of r²SCAN+rVV10. A barrier is its top over the starting state, so it leaves out the larger climb from any lower structure on the way. On a free path the rows of atoms needn't reverse in step, so its barrier depends on the cell's size. The main method is r²SCAN+rVV10. The other methods have only the saddle that is highest in the main one. Barriers have no measured values. The nearest checks against measurements follow, for r²SCAN+rVV10. The steepest slope of a uniform reversal's energy against its polarisation, in stress-free cells, against alloy films' coercive fields: 4.0 times as large on 9 values (mark 50%). This missed our marks. In clamped AlScN it's 6 times. Films switch by nuclei and moving walls. That slope's relative changes, against those of coercive fields: the changes are 39% off; 12 of 14 go the right way. This met our marks."], "members": [{"member": "Al0.75Sc0.25N", "r²SCAN+rVV10": 78.2, "r²SCAN": 76.0, "PBEsol": 73.9, "LDA": 76.3, "HSE06": 75.1}, {"member": "Al0.67Sc0.33N", "note": "Its own record lists a doubt. In LDA no saddle was found near the free path's top, so it has no value there.", "r²SCAN+rVV10": 68.8, "r²SCAN": 67.3, "HSE06": 66.3}, {"member": "Al0.83Sc0.17N", "r²SCAN+rVV10": 81.0, "r²SCAN": 78.6, "PBEsol": 77.5, "LDA": 80.2, "HSE06": 78.3}, {"member": "Ga0.75Sc0.25N", "r²SCAN+rVV10": 94.7, "r²SCAN": 91.0, "PBEsol": 88.5, "LDA": 93.3, "HSE06": 89.1}]}, {"quantity": "the polarisation that reverses by the layered hexagonal structure, in μC/cm²", "methods_and_checks": ["DFT, from structures that the learned potential PET-MAD proposed. Each semilocal functional has its own relaxations, and any other method is a single point on those of r²SCAN+rVV10. The nearest checks against measurements follow, for r²SCAN+rVV10. The polarisation, against the remanent one of AlScN, AlBN, AlYN, AlGdN, GaScN and ZnMgO films: 7% off on 15 values (mark 10%); the changes are 37% off; 6 of 6 go the right way. This met our marks."], "members": [{"member": "Al0.75Sc0.25N", "r²SCAN+rVV10": 117.6, "r²SCAN": 117.9, "PBEsol": 116.5, "LDA": 117.7}, {"member": "Al0.67Sc0.33N", "r²SCAN+rVV10": 110.7, "r²SCAN": 111.5, "PBEsol": 109.1, "LDA": 109.4}, {"member": "Al0.83Sc0.17N", "r²SCAN+rVV10": 124.1, "r²SCAN": 124.1, "PBEsol": 123.1, "LDA": 124.7}, {"member": "Ga0.75Sc0.25N", "r²SCAN+rVV10": 121.2, "r²SCAN": 120.9, "PBEsol": 121.3, "LDA": 123.5}], "agreement": {"margin": 0.3, "all methods": {"on_each_member's_sign": {"agree": 4, "disagree": 0}, "on_each_pair's_order": {"agree": 6, "disagree": 0}}, "r²SCAN against r²SCAN+rVV10": {"on_each_member's_sign": {"agree": 4, "disagree": 0}, "on_each_pair's_order": {"agree": 6, "disagree": 0}, "mean_difference": 0.2, "mean_absolute_difference_as_percent_of_the_mean_size": 0.3, "mean_absolute_difference_in_changes_between_members_as_percent_of_their_mean_size": 8.2}, "PBEsol against r²SCAN+rVV10": {"on_each_member's_sign": {"agree": 4, "disagree": 0}, "on_each_pair's_order": {"agree": 6, "disagree": 0}, "mean_difference": -0.9, "mean_absolute_difference_as_percent_of_the_mean_size": 0.8, "mean_absolute_difference_in_changes_between_members_as_percent_of_their_mean_size": 11.9}, "LDA against r²SCAN+rVV10": {"on_each_member's_sign": {"agree": 4, "disagree": 0}, "on_each_pair's_order": {"agree": 6, "disagree": 0}, "mean_difference": 0.425, "mean_absolute_difference_as_percent_of_the_mean_size": 0.9, "mean_absolute_difference_in_changes_between_members_as_percent_of_their_mean_size": 25.8}}}]}